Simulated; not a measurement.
{"material": "amorphous SiO₂/largely crystalline HfO₂ with an oxide layer of 50% In and 50% Nd", "family": "dipole layers between amorphous silica and largely crystalline hafnia", "design": {"dopant": "Nd", "codopant": "In", "share": 50}, "added_cations_1e14_per_cm2": {"In": 3.63, "Nd": 3.63}, "method": "Learned potentials made this structure. NEP89 quenched the two films, and PET-MAD relaxed them, and then, with every mass set to 25 u, melted the middle of the stack at 5000 K, held it at 3200 K for 4.5 ps, cooled it to 1400 K in 9 ps and then to 100 K, and relaxed it. r²SCAN in our DFT code at 500 eV (PAW, Γ point, dipole correction) then relaxed it for up to 12 steps, towards 0.12 eV/Å. Atoms tagged 0 stayed where the potentials put them, and those tagged 2 moved as one body. The undoped stacks' and crystalline oxides' values were calculated beforehand in our DFT code, with the same PAW files. A threshold shift is the vacuum step of a blank, which is the same stack with a layer of HfO₂, less this stack's. The learned potential is poor for open 4f shells, so it melted La in place of Nd, and only the DFT relaxation tells the two apart. There Nd is trivalent, with its 4f electrons held in the core, so their levels are left out of the gap.", "check_against_measurements": "This method missed its check: for six elements, differences between mean shifts were 0.32 V off, where 0.25 was allowed and predicting no change gives 0.44. That supports a large change's direction, and not its size. The other quantities are unchecked. No measured shift was compared for In. No measured shift was compared for Nd.", "limits": "There is no silicon channel, gate metal or fixed charge, and the layer was put at the interface by hand. The potentials have no explicit long-range electrostatics. PET-MAD's energies favour large dipoles more than r²SCAN's do, so it probably exaggerates differences between layers. The slab's free faces can set its gap. The melt's height is fixed by an assumed volume for each oxide, which the added thickness mostly repeats.", "note": "This is one small glass. Its step scatters from glass to glass by 0.6 to 1.2 V, depending on the layer, so only the mean of many is a prediction. A state's shares are as our DFT code divides it among the atoms, and another division would give other shares.", "caution": "Some of these results are doubtful; see the notes after them.", "zero_of_the_shifts": "The blank only adds HfO₂ to HfO₂, which should shift nothing, yet its vacuum step lies 0.26 ± 0.05 V from that of the stack with no layer, for an unknown cause. So the zero of these shifts is unsure by about that much, and those from the blank were mostly more negative than the measured ones.", "threshold_shift_of_all_cells_V": {"mean": -0.443, "standard_error": 0.072, "cells": 127, "mean_from_the_stack_with_no_layer": -0.181}, "r2SCAN": {"vacuum_step_hafnia_less_silica_eV": -0.863, "slab_gap_eV": 3.688, "highest_filled_state_shares": {"O": 0.94, "Si": 0.01, "Hf": 0.03, "Nd": 0.01, "In": 0.01}, "lowest_empty_state_shares": {"O": 0.57, "Si": 0.05, "Hf": 0.06, "Nd": 0.06, "In": 0.26}, "threshold_shift_V": -1.081, "largest_force_left_eV_per_angstrom": 0.075, "dopants": {"In": {"effective_coordination_number": 4.98, "oxygen_bond_angstrom": 2.135, "share_of_its_oxygens_on_Si": 0.32, "share_of_its_oxygens_on_Hf": 0.68}, "Nd": {"effective_coordination_number": 6.06, "oxygen_bond_angstrom": 2.424, "share_of_its_oxygens_on_Si": 0.64, "share_of_its_oxygens_on_Hf": 0.52}}, "Si_O_Si_bridges": 40, "oxygens_on_one_Si": 16, "O_O_bonds": 0}, "structure_from_the_learned_potentials": {"cell_angstrom": [10.5, 10.5, 30.0], "elements": "O O O O O Si Si O Si Si Si Si O O O O O O Si O O O Si O Si Si O Si Si O O O O O O Si O O O O Si O O O O Si Si Si O O O Si Si Si O O O O O O O Si O O O Si O O Si Si O O Hf Hf O Hf Hf O Hf O O O O O Hf O O O O Hf O O Hf Hf Hf Hf Hf O Hf O O Hf Hf O O O O O O O O Hf O O Hf O Hf O O O O O Hf O O Hf O O O O O Hf O O O O Hf O Hf O O O Hf O O O Nd O Nd O Nd O O O O O O In In Nd O In In O", "tags": "11100010101011010011110001001100010111001110101101010011110111000111000021212112221112111112212111112221211122222222222121111112212221112112122211111111111111111111", "positions_angstrom": [[7.195, 0.795, 9.895], [9.196, 6.79, 10.283], [8.471, 1.804, 12.442], [3.056, 2.138, 5.619], [9.836, 2.84, 7.912], [6.588, 8.017, 8.869], [9.006, 8.176, 13.652], [6.633, 6.939, 7.665], [2.608, 8.228, 9.588], [5.746, 5.693, 7.177], [5.592, 1.974, 13.888], [9.728, 3.36, 6.358], [9.144, 10.103, 10.908], [4.975, 10.408, 10.662], [7.892, 8.933, 8.714], [5.366, 1.318, 17.557], [4.562, 0.267, 6.786], [6.863, 2.815, 7.852], [7.845, 6.597, 11.164], [6.078, 3.5, 13.809], [6.366, 0.752, 14.662], [6.604, 7.295, 10.324], [1.737, 2.535, 6.453], [1.404, 1.349, 7.529], [3.181, 6.99, 7.032], [0.256, 6.472, 10.168], [0.522, 5.616, 8.861], [4.098, 9.515, 7.653], [9.313, 0.459, 12.317], [1.089, 9.545, 15.224], [2.936, 9.624, 8.805], [5.341, 8.984, 8.542], [10.031, 4.957, 6.483], [0.408, 0.796, 12.449], [1.696, 6.51, 6.631], [1.322, 1.694, 11.446], [1.069, 7.876, 9.94], [3.169, 8.582, 11.096], [3.284, 7.019, 8.667], [5.412, 4.876, 8.538], [3.682, 10.106, 11.575], [0.58, 1.762, 10.005], [7.607, 5.095, 11.575], [1.871, 3.975, 7.221], [2.907, 0.329, 16.631], [6.883, 3.196, 6.257], [1.056, 4.56, 12.632], [1.358, 0.461, 15.984], [3.531, 8.483, 6.53], [1.66, 3.198, 11.949], [0.426, 2.668, 5.497], [2.526, 5.488, 15.211], [5.512, 3.273, 8.652], [0.095, 1.511, 8.484], [9.692, 6.337, 16.942], [8.033, 7.629, 12.428], [0.843, 5.697, 11.459], [2.679, 0.829, 11.323], [6.562, 4.777, 6.128], [5.737, 1.442, 12.349], [2.266, 7.059, 15.574], [8.406, 10.284, 9.475], [9.449, 0.382, 8.387], [4.343, 6.039, 6.452], [8.344, 2.953, 5.65], [5.907, 1.249, 10.76], [5.454, 2.672, 10.139], [3.905, 9.77, 13.144], [0.892, 5.282, 7.323], [4.426, 1.811, 6.41], [4.299, 2.592, 7.833], [5.72, 2.302, 5.562], [7.415, 1.796, 24.073], [7.272, 3.069, 20.363], [2.162, 0.652, 24.492], [0.537, 8.004, 20.429], [3.914, 1.803, 24.072], [9.433, 6.822, 20.389], [7.47, 8.055, 16.914], [2.159, 5.906, 24.5], [0.412, 3.056, 22.494], [9.162, 8.346, 24.442], [5.676, 4.362, 20.856], [3.937, 9.751, 19.008], [3.92, 3.328, 20.286], [5.667, 0.652, 24.496], [9.153, 9.193, 17.069], [2.048, 9.65, 20.828], [0.163, 1.113, 19.719], [5.785, 0.324, 19.292], [6.244, 6.278, 16.639], [0.41, 5.581, 22.686], [3.91, 7.056, 24.07], [1.971, 0.099, 18.98], [9.163, 9.714, 22.964], [4.889, 0.284, 16.045], [7.562, 8.214, 20.3], [9.166, 9.355, 20.734], [0.46, 3.02, 20.241], [9.166, 3.867, 20.824], [9.16, 5.904, 24.503], [0.411, 1.799, 24.073], [5.663, 9.717, 22.967], [1.02, 8.686, 18.582], [5.662, 5.908, 24.5], [2.277, 7.03, 20.396], [0.1, 3.913, 18.524], [2.115, 4.066, 20.862], [7.414, 0.331, 22.675], [5.661, 3.094, 24.447], [9.163, 3.091, 24.456], [2.161, 9.72, 22.964], [2.159, 8.347, 24.436], [0.411, 8.307, 22.483], [7.413, 7.053, 24.072], [0.411, 0.334, 22.678], [9.162, 4.463, 22.981], [7.421, 3.054, 22.494], [5.658, 8.348, 24.442], [5.394, 7.1, 19.932], [3.913, 8.308, 22.484], [7.618, 6.989, 18.668], [9.144, 0.446, 18.236], [7.463, 4.236, 18.736], [7.194, 9.469, 18.594], [5.999, 5.394, 14.879], [8.863, 1.807, 16.968], [7.417, 8.303, 22.486], [3.911, 5.58, 22.687], [2.698, 2.009, 19.192], [3.915, 0.334, 22.68], [5.662, 4.468, 22.978], [2.164, 3.093, 24.448], [5.388, 1.899, 20.415], [4.236, 4.25, 18.525], [1.585, 4.545, 16.084], [0.41, 7.055, 24.07], [7.702, 1.309, 19.524], [3.856, 8.207, 20.405], [9.161, 0.647, 24.494], [10.436, 7.535, 13.653], [7.414, 5.58, 22.686], [2.159, 4.466, 22.976], [3.914, 3.056, 22.49], [5.822, 9.03, 16.078], [4.226, 1.897, 14.788], [2.075, 8.107, 13.526], [1.181, 1.932, 15.415], [9.833, 3.712, 16.076], [7.955, 4.766, 14.864], [6.163, 8.929, 13.582], [4.031, 4.902, 15.439], [2.152, 5.379, 13.58], [8.028, 7.927, 14.911], [10.252, 4.176, 13.462], [8.918, 9.813, 13.426], [0.623, 0.434, 17.439], [9.208, 5.482, 18.823], [5.848, 5.574, 18.613], [3.131, 2.975, 16.819], [5.809, 9.47, 20.875], [0.397, 7.992, 16.664], [8.196, 3.781, 13.028], [5.431, 6.861, 13.742]]}, "structure_after_r2SCAN": {"cell_angstrom": [10.5, 10.5, 30.0], "elements": "O O O O O Si Si O Si Si Si Si O O O O O O Si O O O Si O Si Si O Si Si O O O O O O Si O O O O Si O O O O Si Si Si O O O Si Si Si O O O O O O O Si O O O Si O O Si Si O O Hf Hf O Hf Hf O Hf O O O O O Hf O O O O Hf O O Hf Hf Hf Hf Hf O Hf O O Hf Hf O O O O O O O O Hf O O Hf O Hf O O O O O Hf O O Hf O O O O O Hf O O O O Hf O Hf O O O Hf O O O Nd O Nd O Nd O O O O O O In In Nd O In In O", "tags": "11100010101011010011110001001100010111001110101101010011110111000111000021212112221112111112212111112221211122222222222121111112212221112112122211111111111111111111", "positions_angstrom": [[7.205, 0.794, 9.887], [9.221, 6.78, 10.306], [8.467, 1.843, 12.338], [3.056, 2.138, 5.619], [9.836, 2.84, 7.912], [6.588, 8.017, 8.869], [9.119, 8.251, 13.556], [6.633, 6.939, 7.665], [2.617, 8.227, 9.593], [5.746, 5.693, 7.177], [5.678, 1.966, 13.881], [9.728, 3.36, 6.358], [9.174, 10.114, 10.896], [5.0, 10.403, 10.644], [7.892, 8.933, 8.714], [5.574, 1.333, 17.532], [4.562, 0.267, 6.786], [6.863, 2.815, 7.852], [7.862, 6.638, 11.184], [6.177, 3.482, 13.802], [6.471, 0.735, 14.62], [6.614, 7.285, 10.315], [1.737, 2.535, 6.453], [1.404, 1.349, 7.529], [3.181, 6.99, 7.032], [0.278, 6.461, 10.183], [0.522, 5.616, 8.861], [4.098, 9.515, 7.653], [9.327, 0.504, 12.283], [1.348, 9.519, 15.17], [2.936, 9.624, 8.805], [5.341, 8.984, 8.542], [10.031, 4.957, 6.483], [0.406, 0.86, 12.454], [1.696, 6.51, 6.631], [1.369, 1.679, 11.439], [1.085, 7.868, 9.95], [3.21, 8.548, 11.096], [3.284, 7.019, 8.667], [5.412, 4.876, 8.538], [3.747, 10.062, 11.592], [0.621, 1.75, 9.996], [7.627, 5.16, 11.676], [1.871, 3.975, 7.221], [3.076, 0.368, 16.653], [6.883, 3.196, 6.257], [1.158, 4.536, 12.614], [1.541, 0.44, 15.947], [3.531, 8.483, 6.53], [1.763, 3.177, 11.922], [0.426, 2.668, 5.497], [2.665, 5.436, 15.174], [5.512, 3.273, 8.652], [0.095, 1.511, 8.484], [9.894, 6.284, 16.871], [8.05, 7.753, 12.378], [0.889, 5.642, 11.433], [2.693, 0.751, 11.371], [6.562, 4.777, 6.128], [5.728, 1.434, 12.342], [2.419, 7.004, 15.541], [8.413, 10.28, 9.475], [9.449, 0.382, 8.387], [4.343, 6.039, 6.452], [8.344, 2.953, 5.65], [5.922, 1.249, 10.758], [5.464, 2.671, 10.137], [4.036, 9.681, 13.141], [0.892, 5.282, 7.323], [4.426, 1.811, 6.41], [4.299, 2.592, 7.833], [5.72, 2.302, 5.562], [7.662, 1.792, 24.004], [7.513, 3.067, 20.299], [2.409, 0.648, 24.423], [0.795, 7.98, 20.373], [4.162, 1.799, 24.003], [9.692, 6.805, 20.324], [7.673, 8.035, 16.87], [2.406, 5.902, 24.431], [0.659, 3.052, 22.424], [9.409, 8.342, 24.372], [5.91, 4.368, 20.771], [4.18, 9.767, 18.936], [4.144, 3.321, 20.211], [5.914, 0.648, 24.426], [9.373, 9.139, 17.012], [2.291, 9.651, 20.753], [0.381, 1.102, 19.654], [6.026, 0.334, 19.256], [6.405, 6.284, 16.608], [0.657, 5.577, 22.616], [4.157, 7.052, 24.001], [2.193, 0.094, 18.903], [9.41, 9.71, 22.894], [5.059, 0.276, 16.065], [7.809, 8.217, 20.236], [9.407, 9.348, 20.652], [0.712, 3.004, 20.155], [9.411, 3.862, 20.745], [9.407, 5.9, 24.434], [0.659, 1.795, 24.004], [5.911, 9.713, 22.898], [1.303, 8.639, 18.521], [5.909, 5.904, 24.43], [2.531, 7.023, 20.382], [0.306, 3.873, 18.433], [2.353, 4.069, 20.793], [7.662, 0.327, 22.606], [5.909, 3.09, 24.378], [9.41, 3.087, 24.386], [2.408, 9.716, 22.894], [2.406, 8.343, 24.367], [0.658, 8.303, 22.414], [7.66, 7.049, 24.003], [0.658, 0.33, 22.608], [9.409, 4.459, 22.911], [7.669, 3.05, 22.425], [5.906, 8.344, 24.373], [5.607, 7.098, 19.85], [4.16, 8.304, 22.415], [7.852, 6.977, 18.622], [9.346, 0.416, 18.189], [7.689, 4.216, 18.666], [7.425, 9.468, 18.525], [6.124, 5.37, 14.875], [9.063, 1.773, 16.932], [7.664, 8.299, 22.416], [4.158, 5.576, 22.618], [2.872, 2.029, 19.122], [4.163, 0.33, 22.61], [5.909, 4.464, 22.908], [2.411, 3.09, 24.378], [5.616, 1.9, 20.368], [4.442, 4.213, 18.438], [1.735, 4.493, 16.045], [0.658, 7.051, 24.0], [7.928, 1.296, 19.493], [4.096, 8.219, 20.336], [9.408, 0.643, 24.424], [10.574, 7.697, 13.366], [7.661, 5.576, 22.617], [2.406, 4.463, 22.907], [4.161, 3.052, 22.421], [6.017, 9.025, 16.028], [4.346, 1.882, 14.836], [2.244, 8.056, 13.536], [1.329, 1.92, 15.416], [10.01, 3.682, 16.037], [8.092, 4.681, 14.911], [6.3, 8.926, 13.654], [4.166, 4.845, 15.408], [2.27, 5.366, 13.54], [8.229, 7.901, 14.855], [10.374, 4.144, 13.477], [8.915, 9.89, 13.418], [0.799, 0.344, 17.388], [9.433, 5.459, 18.769], [6.055, 5.542, 18.57], [3.281, 2.959, 16.785], [6.048, 9.462, 20.81], [0.603, 7.952, 16.65], [8.298, 3.788, 13.04], [5.556, 6.845, 13.772]]}, "notes_on_the_results": {"known_limit": "Where our DFT code holds a lanthanide's 4f shell in the core, it uses pslibrary's PAW files with an added f projector. That projector was set by agreement with VASP, so a repeat in VASP isn't wholly independent. "}, "run_times": ["melt and quench of 2 cells with the learned potential PET-MAD, 64 runs (164 atoms): 2,757 to 4,960 s each on 4 vCPUs (AMD EPYC, Intel Xeon).", "r²SCAN relaxation in our DFT code, 127 runs (164 atoms): 118 to 1,465 s each on 16 vCPUs (AMD EPYC, Intel Xeon).", "HSE06 single point in our DFT code, 4 runs (164 atoms): 840 to 1,235 s each on 16 vCPUs (Intel Xeon)."]}